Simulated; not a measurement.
{"formula": "Fe0.75In0.25PO4", "space_group": "Cmcm", "property": "random alloy", "of": {"alloy": "Fe1-xInxPO4", "x": 0.25}, "method": {"name": "r²SCAN+U (U = 2.5 eV on Fe) on a special quasirandom cell of 96 atoms, at 0 K and without the entropy of mixing; the gap is HSE06's without spin–orbit coupling, from that cell's highest filled level to its lowest empty one", "program": "The DFT code, and icet 4.0 for the arrangement", "known_error": "In our tests on 44 magnetic insulators of 3d metals, HSE06 missed the measured gap, mostly an edge of absorption, by 0.7 eV on average, and was usually too wide."}, "notes": ["The gap is that of one small arrangement, whose outermost levels may lie on a few atoms, so it can differ in a larger cell.", "In our tests two codes' mixing energies differed by up to 1.3 meV per atom, which here would be 0.04 eV in the interaction parameter.", "r²SCAN+U can choose the wrong magnetic order for an end member, or give one to a crystal that really has none.", "The cell holds only 4 In atoms, so it is a rough stand-in for a random alloy.", "The distances are means over each shared site's 6 nearest atoms."], "structure": {"cell": {"a": 5.261, "b": 7.866, "c": 6.476}, "sites": [[{"Fe": 0.75, "In": 0.25}, "4a", 0, 0, 0], ["P", "4c", 0, 0.3497, 0.25], ["O", "8f", 0, 0.2449, 0.0539], ["O", "8g", 0.2419, 0.4655, 0.25]], "relaxed_in": "r²SCAN+U", "starting_structure": "one between the relaxed FePO4 and InPO4, both begun in the structure of FePO4, which is a calculated one from the Materials Project"}, "values": {"band_gap_eV": 3.36, "mixing_energy_meV_per_atom": 4.8, "interaction_parameter_eV_per_shared_site": 0.155, "formation_energy_eV_per_atom": -2.228, "net_spin_moment_μB_per_atom": 0.0, "mean_sizes_of_spin_moments_in_atomic_spheres_μB": {"Fe": 3.99}, "density_g_per_cm3": 4.1, "volume_Å3_per_atom": 11.17, "volume_above_vegards_law_percent": 0.1, "mean_nearest_neighbour_distances_Å": {"Fe–O": 2.05, "In–O": 2.15}}, "ground_state": {"method": "r²SCAN+U", "program": "dft", "energy_above_hull_meV_per_atom": 8}, "notes_on_the_results": {"notes": ["Among measured and predicted phases the hull is of FePO4 (P-1) and InPO4 (Cmcm), and lies 3 meV per atom below the end members in this structure, from which the mixing energy is taken.", "The cell's spins were started in the antiferromagnetic order that was found for FePO4. No other start was tried, so a lower state may exist, and a real alloy's spins may be disordered. The mixing energy is taken from each end member's own lowest state, which for InPO4 has no moments.", "The structure is the supercell's average, in FePO4's symmetry, and the atoms lie up to 0.15 Å from its sites. A learned potential took the relaxation's first steps, and DFT finished it.", "The formation energy is relative to Fe's fitted energy, tetragonal In, black P (measured enthalpies usually start from red P or else from white P, which lies higher) and O₂'s fitted energy.", "The FePO₄ on the hull lies 17 meV per atom below a measured form, which is in space group P3_121 (COD 1518115)."]}, "run_times": {"this_property": ["r²SCAN+U single point, 14 runs: from 3 s (12 atoms, 72 k-points, light settings) to 24 s (24 atoms, 42 k-points, spin-polarised, light settings) on 4 vCPUs, summing to 2.6 min.", "r²SCAN+U single point, 4 runs (spin-polarised): from 10 s (24 atoms, 64 k-points, light settings) to 13 s (12 atoms, 320 k-points) on 16 vCPUs (AMD EPYC), summing to 48 s.", "r²SCAN+U relaxation, 2 runs (12 atoms, 72 k-points, spin-polarised, 6 steps): 5 to 7 s each on 16 vCPUs (AMD EPYC).", "r²SCAN+U single point with band energies, 2 runs (12 atoms, 320 k-points, spin-polarised): 11 s (bands at 5 k-points) and 13 s (bands at 112 k-points) on 16 vCPUs (AMD EPYC).", "The learned potential PET-MAD, first guess at the structure, which DFT may not use (12 atoms): 14 s on 4 vCPUs (AMD EPYC).", "r²SCAN single point, 2 runs (12 atoms): 9 s (60 k-points, spin-polarised) and 11 s (288 k-points) on 4 vCPUs (AMD EPYC).", "r²SCAN relaxation (12 atoms, 60 k-points, 5 steps): 7 s on 4 vCPUs (AMD EPYC).", "r²SCAN single point with band energies (12 atoms, 288 k-points, bands at 91 k-points): 7 s on 16 vCPUs (AMD EPYC).", "r²SCAN single point with band energies (12 atoms, 288 k-points, bands at 8 k-points): 11 s on 4 vCPUs (AMD EPYC).", "The learned potential PET-OMat, relaxations of the shaken end members, with the choice of their supercell (96 atoms): 50 s on 4 vCPUs (AMD EPYC).", "icet and the learned potential PET-OMat, search for a special quasirandom structure, and its relaxation to start DFT from (96 atoms): 51 s on 4 vCPUs (AMD EPYC).", "r²SCAN+U relaxation (96 atoms, 12 k-points, spin-polarised, 5 steps): 2.2 min on 16 vCPUs (AMD EPYC).", "r²SCAN+U single point (96 atoms, 48 k-points, spin-polarised): 5.8 min on 16 vCPUs (AMD EPYC).", "r²SCAN+U single point with band energies, 2 runs (96 atoms, 48 k-points, spin-polarised): 4.6 min (bands at 7 k-points) and 9.1 min (bands at 73 k-points) on 16 vCPUs (AMD EPYC).", "HSE06 single point (96 atoms, 8 k-points, spin-polarised): 2.7 min on 32 vCPUs (AMD EPYC).", "Together these used 8.0 vCPU-hours.", "Its runs, timed or not, include those on its pure end members."]}}